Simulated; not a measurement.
{"formula": "GaRuF6", "space_group": "R-3", "property": "electronic permittivity and Born charges", "method": {"name": "HSE06 perturbation theory, with the ions held, on the structure from r²SCAN, in its magnetic order", "program": "dft", "known_error": "In our tests of HSE06 on 15 magnetic insulators, beside four in which it gave no value or didn't finish, the electronic permittivity was typically 6% from the measured one, and no crystal's mean error was much over 10%, except in two compounds of Eu, whose values were 20 and 51% too high, but no tested crystal had a moment on a 4d or 5d metal."}, "notes": ["The indices and the reflectance, at normal incidence, hold well below the gap and above the vibrations, and the polarisability is by Clausius and Mossotti's relation. A single permittivity is a mean over directions, and the single index and the reflectance follow from the mean electronic permittivity. The principal indices are listed lowest first, and the birefringence is their spread.", "Tensors have x along a and y in the plane of a and b, and a Born tensor is that of the atom at its site's listed position, with a row for each direction of the field.", "The structure's stability wasn't tested in HSE06.", "The remaining notes are on the crystal's structure and ground state.", "r²SCAN can choose the wrong magnetic order, or give one to a crystal that really has none."], "caution": "Some of these results are doubtful; see the notes after them.", "values": {"electronic_permittivity": 2.59, "refractive_index": 1.61, "principal_refractive_indices": [1.602, 1.602, 1.619], "birefringence": 0.017, "reflectance_below_the_gap": 0.054, "electronic_polarisability_Å3_per_formula_unit": 7.85, "electronic_permittivity_tensor": [[2.57, 0, 0], [0, 2.57, 0], [0, 0, 2.62]], "born_charges_e": [{"site": "Ga", "mean": 3.55, "tensor": [[3.45, 0.6, 0], [-0.6, 3.45, 0], [0, 0, 3.76]]}, {"site": "Ru", "mean": 3.17, "tensor": [[3.11, -0.29, 0], [0.29, 3.11, 0], [0, 0, 3.28]]}, {"site": "F", "mean": -1.12, "tensor": [[-1.43, -0.38, 0.69], [-0.27, -0.76, 0.29], [0.69, 0.31, -1.17]]}]}, "structure": {"cell": {"a": 4.955, "c": 13.423}, "sites": [["Ga", "3a", 0, 0, 0], ["Ru", "3b", 0, 0, 0.5], ["F", "18f", 0.0107, 0.3638, 0.7474]], "relaxed_in": "r²SCAN", "starting_structure": "a calculated one from the Alexandria database"}, "ground_state": {"method": "r²SCAN", "program": "dft", "energy_above_hull_meV_per_atom": 30, "magnetic_order": "ferromagnetic", "kind_of_order_is_decided_in_this_method": false}, "notes_on_the_results": {"notes": ["Where the gap without exact exchange is narrow or closed, as it is here, HSE06's electronic permittivity can be far off.", "The remaining notes are on the crystal's structure and ground state.", "The magnetic order is undecided, since the lowest states are too close to rank with confidence.", "Without a U, the gap in r²SCAN of a compound with moments on an open d shell can be several times too narrow.", "The ground state leaves out spin–orbit coupling, which is strong on Ru, and can change or remove the moments, and with them the order and any gap."]}, "run_times": {"this_property": ["HSE06 single point (8 atoms, 98 k-points, spin-polarised): 9 s on 16 vCPUs (AMD EPYC).", "HSE06 DFPT permittivity and Born charges with their ground state (8 atoms, 98 k-points, further k-points of its own for the field's response, spin-polarised): 85 s on 16 vCPUs (AMD EPYC).", "Together these used 25 vCPU-minutes."]}}